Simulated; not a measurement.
{"step": "OH* → H* + O*", "face": "ScSi(010)", "about": "Part of a network of reactions for the thermal atomic layer deposition of ScSi on itself. The slab was cut from the crystal at rev-vdW-DF2's lattice (a = 3.975, b = 9.870, c = 3.658 Å), and is 7.6 Å thick, with its lowest 50% of atoms held and Sc and Si outermost. In rev-vdW-DF2 it had the lowest surface energy of 26 endings of 9 low-index faces that aren't polar, each in its smallest cell, at chemical potentials midway between those of the film's equilibria with its two neighbouring solids. In rev-vdW-DF2's tests of this slab with Cl, CO and an adatom, a finer k-mesh than the energies' moved an energy of adsorption by up to 0.01 eV (0.6%), a wider cell (where the site was the same) by 0.007 eV (0.3%), and more held layers by 0.02 eV (1.1%), where the percentages are of those energies' mean size. Its low work function can bring the program's warning of density in the vacuum, but 7.5 Å more vacuum moved the energies of HN(CH₃)₂, CH₃ and Br by at most 0.001 eV (0.1% of their binding).", "method": "Plane-wave PAW DFT in our DFT code. rev-vdW-DF2 made the structures and vibrations, from starts that learned potentials proposed, and r²SCAN+rVV10, optB88-vdW and RPBE are single points on those structures. optB88-vdW is close kin to rev-vdW-DF2, so their agreement shows little, and RPBE has no dispersion, so it binds large fragments too weakly. A star marks what is adsorbed. Each fragment is alone in its cell on a clean face, where a film that grows is crowded and rough. Energies are electronic, with no zero-point energy unless they say so. The slab is Sc32Si32, with its lowest 32 atoms held, in a cell of 1.16 nm² by 22.5 Å, with a dipole correction. Its k-mesh is 2×2 shifted for structures and 3×3 for energies, which are extrapolated from a Gaussian smearing of 0.2 eV. Each energy had a search for lower electronic states. rev-vdW-DF2's also tested for a magnet, and the other methods have spin only where it found one. Wavenumbers are with the slab held still, so by the reduced mass the stretch of a bond to one of its atoms is too low, by up to about half where that atom is much the lighter. Reactants and products are each at their lowest found, and apart, from runs that aren't among those timed here. Atoms count as bonded within 1.22 times the sum of their covalent radii plus 0.1 Å, and hollows of different stacking aren't told apart.", "search": "The learned potential PET-MAD began 18 scans and 40 guesses with the bonds half made, and refined the lowest, which it also tried at 24 other places. Another learned potential climbed from 32 copies of the lowest tops. DFT tried 2 of the lowest paths, and a lower one may exist. Moves between sites and conformers are taken to be faster than the step. One calculator jumped between all these structures, which is the likely cause of any warning on its trajectory's energy.", "known_errors": ["Against 15 barriers of small molecules on Ru, Rh, Ir and NiAl, derived from measurements (three are those of functionals that match molecular beams, one of them RPBE), the mean absolute error was 0.41 eV (46% of the mean size) in rev-vdW-DF2, 0.50 (55%) in r²SCAN+rVV10, 0.35 (39%) in optB88-vdW and 0.16 (18%) in RPBE. On average rev-vdW-DF2 put the 7 from the gas 0.56 eV (77%) too low, the 5 splittings on the surface 0.29 eV (31%) too low and the 3 recombinations 0.28 eV (22%) too high. In rev-vdW-DF2, 29 differences between them of over 0.2 eV (0.87 on average) were 58% off, and 86% had the right sign. So rev-vdW-DF2 missed our pass mark (0.2 eV and 25%, with differences under 50% off and 85% right in sign). RPBE met it. Trends between faces are barely tested. No measured case had a halogen, a precursor or a large ligand, or was on Mo or a silicide.", "A random 162 steps were searched again on PET-MAD alone, about three times as hard and from another seed. In rev-vdW-DF2 its top was over 0.1 eV lower (about 14% of a typical barrier) in 24, and that much higher in 11. Only 10 of the lower ones were converged saddles that lead to the products, and those were at most 0.5 eV lower.", "As a test of the program alone, VASP made r²SCAN+rVV10 single points on the same structures for 1099 steps of smaller fragments without spin. Its barriers differed from our DFT code's by a mean 0.004 eV (0.6% of their mean size), and by at most 0.03."], "outcome": "The top is a saddle that was converged on DFT's forces, with a negative curvature along its mode. DFT relaxations from its two sides gave the structures before and after it. Those could stop at 0.05 eV/Å, so either may be a shelf and no true minimum.", "top_above_the_reactants_eV": {"rev-vdW-DF2": 1.21, "r²SCAN+rVV10": 1.31, "optB88-vdW": 1.2, "RPBE": 1.29, "range": "0.11 eV, 9% of their mean size (0.11 eV without RPBE)"}, "reaction_energy_eV": {"rev-vdW-DF2": -0.14, "r²SCAN+rVV10": -0.09, "optB88-vdW": -0.24, "RPBE": -0.13, "range": "0.15 eV, 100% of their mean size (0.15 eV without RPBE)", "signs": "agree"}, "rates": {"about": "By transition-state theory, at kT/h over the highest in free energy of the top and the two sides, with no tunnelling, diffusion or count of equivalent paths. Where two fragments meet, a constant is per site, and is to be multiplied by both coverages. The adsorbate's atoms vibrate harmonically on a rigid slab, with imaginary modes and those under 50 cm⁻¹ raised to that, which understates the entropy of what is loosely bound.", "°C": [200, 300, 400], "forward": {"rev-vdW-DF2_zero_point_change_to_the_top_eV": -0.19, "rev-vdW-DF2_prefactor_over_the_top_at_300_°C_per_s": "7.0e+12", "log10_rate_constant_per_s": {"rev-vdW-DF2": [2.0, 3.9, 5.3], "r²SCAN+rVV10": [0.8, 3.0, 4.5], "optB88-vdW": [2.0, 3.9, 5.3], "RPBE": [1.1, 3.2, 4.7], "range": [1.2, 0.9, 0.8], "range_without_RPBE": [1.2, 0.9, 0.8]}}, "backward": {"rev-vdW-DF2_zero_point_change_to_the_top_eV": -0.06, "rev-vdW-DF2_prefactor_over_the_top_at_300_°C_per_s": "1.4e+13", "log10_rate_constant_per_s": {"rev-vdW-DF2": [-0.6, 1.8, 3.6], "r²SCAN+rVV10": [-1.2, 1.4, 3.2], "optB88-vdW": [-1.6, 1.0, 2.9], "RPBE": [-1.3, 1.3, 3.1], "range": [1.0, 0.8, 0.7], "range_without_RPBE": [1.0, 0.8, 0.7]}}}, "in_rev-vdW-DF2": {"apart": {"OH*": "O to 2 Sc", "H*": "H to 2 Sc", "O*": "O to 2 Sc"}, "along_the_path": {"before": {"eV_against_the_top_on_the_structures_mesh": -1.19, "parting_O1–H2_Å": 0.98, "bonded": "O to 2 Sc"}, "top": {"eV_against_the_top_on_the_structures_mesh": 0.0, "parting_O1–H2_Å": 1.55, "bonded": "O to 2 Sc; H to 1 Sc and 1 Si"}, "after": {"eV_against_the_top_on_the_structures_mesh": -1.36, "parting_O1–H2_Å": 4.01, "bonded": "O to 2 Sc; H to 2 Sc"}}, "at_the_top": {"bonds_to_the_slab_Å": {"O1–Sc(s)": [2.0, 2.01], "H2–Si(s)": [1.66], "H2–Sc(s)": [2.29]}, "bader_charge_e": -1.48, "bader_charges_e": {"O1": -1.18, "H2": -0.3}, "work_function_eV": {"clean": 2.93, "with_it": 3.27}, "d_band_centre_of_the_bonded_atoms_when_clean_eV": 1.38, "largest_move_of_a_slab_atom_Å": 0.4, "wavenumbers_cm-1": "857i 218 290 405 483 1090", "structure_Å": "O1 0.00 0.00 1.54; H2 -1.04 0.96 0.89; Sc(s) -0.92 -1.25 0.27; Sc(s) 1.17 1.02 0.27; Si(s) -1.44 1.32 -0.68"}}, "run_times": ["a search for a fragment's poses with the learned potential PET-MAD (66 atoms): 65 s on 16 vCPUs (Intel Xeon).", "a search for a step's saddles with the learned potential PET-MAD (66 atoms): 700 s on 16 vCPUs (AMD EPYC).", "rev-vdW-DF2 search for a saddle and its ends in our DFT code, with the learned potential PET-MAD choosing the steps (66 atoms): 795 s on 16 vCPUs (Intel Xeon).", "rev-vdW-DF2 relaxation of a slab in our DFT code (64 atoms): 66 s on 16 vCPUs (Intel Xeon).", "rev-vdW-DF2 single point on a slab in our DFT code, with a search for lower electronic states, 3 runs (64 to 66 atoms): 38 to 529 s each on 16 vCPUs (AMD EPYC, Intel Xeon).", "r²SCAN+rVV10 single point on a slab in our DFT code, with a search for lower electronic states, 2 runs (64 to 66 atoms): 205 to 267 s each on 16 vCPUs (Intel Xeon).", "optB88-vdW single point on a slab in our DFT code, with a search for lower electronic states, 2 runs (64 to 66 atoms): 47 to 49 s each on 16 vCPUs (AMD EPYC, Intel Xeon).", "RPBE single point on a slab in our DFT code, with a search for lower electronic states, 2 runs (64 to 66 atoms): 30 to 60 s each on 16 vCPUs (AMD EPYC, Intel Xeon).", "searches for saddles and their ends with a learned potential, and not DFT (66 atoms): 16 s on one shared H100.", "rev-vdW-DF2 force constants of an adsorbate by finite differences in our DFT code (66 atoms): 302 s on 16 vCPUs (Intel Xeon)."]}